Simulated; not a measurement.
{"formula": "SrMoO4", "space_group": "I4_1/a", "property": "sound speeds, the Debye temperature, and rough estimates of the thermal conductivity", "method": {"name": "Christoffel's equation for sound, starting from the crystal as relaxed in r²SCAN", "program": "VASP 6.6.1", "run_in": "r²SCAN", "by_quantity": ["Debye temperature, longitudinal speed of sound, transverse speed of sound: r²SCAN, from the elastic constants"], "in_general": "The elastic constants, from strained cells in the ground state's own method, give the speeds and the Debye temperature. Cahill's model gives the conductivity of a glass, and Slack's formula a rough one for the crystal, with no scattering calculated and the anharmonicity guessed from Poisson's ratio. In our test on 51 measured crystals, with r²SCAN's elastic constants, Slack's was typically off by a factor of 2.6, either way. The ground state's own program gives the stresses. Our own scripts fit the elastic constants to them, and apply the published formulas."}, "values": {"longitudinal_sound_speed_of_a_polycrystal_in_km/s": 5.07, "shear_sound_speed_of_a_polycrystal_in_km/s": 2.76, "Debye_mean_of_the_sound_speeds_in_km/s": 3.06, "highest_sound_speed_in_any_direction_in_km/s": 5.58, "lowest_sound_speed_in_any_direction_in_km/s": 2.22, "acoustic_impedance_of_a_polycrystal_in_MRayl": 23.8, "Debye_temperature_from_the_elastic_constants_in_K": 372, "least_lattice_thermal_conductivity_at_300_K_by_Cahill's_model_in_W/(m_K)": 0.89, "lattice_thermal_conductivity_at_300_K_by_Slack's_formula_in_W/(m_K)": 3.5}, "structure": {"origin_choice": 2, "cell": {"a": 5.412, "c": 11.982}, "sites": [["Sr", "4a", 0, 0.25, 0.125], ["Mo", "4b", 0, 0.25, 0.625], ["O", "16f", 0.138, 0.0137, 0.7066]], "relaxed_in": "r²SCAN", "starting_structure": "a measured one from the Crystallography Open Database"}, "notes_on_the_results": {"notes": ["Sound, from the elastic constants by VASP's r²SCAN: in a polycrystal 5.07 km/s lengthwise and 2.76 in shear, from a bulk modulus of 73.0 GPa, a shear modulus of 35.6 GPa and a density of 4.68 g/cm³. Its acoustic impedance is 23.8 MRayl.", "The three waves' speeds in km/s are 5.17, 3.05 and 2.77 along a; 4.79, 2.77 and 2.77 along c. Over all directions they range from 2.22 to 5.58.", "Debye temperature: 372 K, from a mean speed of 3.06 km/s, which is over the single crystal's directions and weights the slowest waves most.", "Cahill's model gives 0.89 W/(m K) at 300 K for the conductivity that its lattice would have as a glass, which is roughly the least that it could have.", "Slack's formula gives 3.5 W/(m K) at 300 K, for 12 atoms in the primitive cell and a Grüneisen parameter of 1.71, which is only guessed from Poisson's ratio, 0.29. No scattering of phonons was calculated."]}, "run_times": {"this_calculation": ["The learned potential PET-OMat, finite-difference Hessian to precondition DFT's relaxation, 5 runs (12 atoms): 8 to 10 s each on 4 vCPUs (AMD EPYC), summing to 45 s.", "VASP, r²SCAN relaxation in a fixed cell for the elastic constants, 5 runs (12 atoms, 128 k-points): from 2.0 min (2 steps) to 8.9 min (4 steps) on 16 vCPUs, summing to 26 min.", "Together these used 6.9 vCPU-hours."]}}